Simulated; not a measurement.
{"formula": "Ba2PdAgAl6", "space_group": "R-3m", "property": "electric field gradients and quadrupole couplings", "method": {"name": "r²SCAN", "program": "our DFT code", "known_error": "In our tests on 74 crystals, 83 quadrupole couplings of various elements lay typically 10% from the measured ones, and within 25% four times in five, though small ones can be far off."}, "notes": ["The gradients are for atoms at rest. Vzz is the tensor's principal value of largest size. A coupling is the size of eQVzz/h, for the isotope's tabulated quadrupole moment Q (Stone, IAEA, INDC(NDS)-0833, 2021).", "The gradient at Pd is what is left of large parts that cancel. In our repeats of gradients over 0.3 × 10²¹ V/m² that passed our other checks, our DFT code's and VASP's sizes differed by over a quarter at 3 of 36 sites of Pd and 12 of 55 of Pt."], "caution": "Some of these results are doubtful; see the notes after them.", "structure": {"cell": {"a": 6.669, "c": 18.388}, "sites": [["Ba", "6c", 0, 0, 0.2009], ["Pd", "3a", 0, 0, 0], ["Ag", "3b", 0, 0, 0.5], ["Al", "18h", 0.1312, 0.8688, 0.622]], "relaxed_in": "r²SCAN", "starting_structure": "a calculated one from the Alexandria database"}, "values": {"sites": {"Ba": {"Vzz_1e21_V_per_m2": -11.0, "asymmetry": 0.0, "isotope": "137Ba", "quadrupole_coupling_size_MHz": 62.7, "highest_NQR_line_MHz": 31.3}, "Pd": {"Vzz_1e21_V_per_m2": 0.24, "asymmetry": 0.0, "isotope": "105Pd", "quadrupole_coupling_size_MHz": 3.83, "highest_NQR_line_MHz": 1.15}, "Ag": {"Vzz_1e21_V_per_m2": -0.46, "asymmetry": 0.0}, "Al": {"Vzz_1e21_V_per_m2": -2.5, "asymmetry": 0.54, "Vzz_axis": "towards a neighbouring Pd", "isotope": "27Al", "quadrupole_coupling_size_MHz": 8.87, "highest_NQR_line_MHz": 2.53}}}, "ground_state": {"method": "r²SCAN", "program": "our DFT code", "energy_above_hull_meV_per_atom": 38, "magnetic_order": "none"}, "notes_on_the_results": {"notes": ["By Löwdin's projections, Al's p orbital along the axis of Vzz holds 0.79 electrons, and the two across it 0.72 each on average. These counts move charge from anions to cations, so they compare only between sites with like neighbours, and to about 0.03 electron. In our tests an imbalance of under 0.2 electron followed the gradient poorly.", "At Ba, Pd and Ag, a coarser mesh of k-points may change the gradient by up to a quarter, or by 0.04 × 10²¹ V/m² where it is small."]}, "run_times": {"this_property": ["Our DFT code, r²SCAN single point with electric field gradients, 2 runs (10 atoms): 8 s (800 k-points) and 13 s (12×12×12 k-mesh) on 16 vCPUs (AMD EPYC).", "Our DFT code, r²SCAN single point (10 atoms, 432 k-points): 19 s on 4 vCPUs (AMD EPYC).", "Together these used 6.9 vCPU-minutes."]}}